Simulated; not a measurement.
{"formula": "InAs", "space_group": "F-43m", "property": "a dopant's or impurity's charge states, levels and formation energy", "of": {"defect": "Al on In's site"}, "series": ["Guests on In's site in InAs (F-43m)", "Al on In's site in different crystals"], "results": {"r²SCAN+rVV10": {"method": {"name": "r²SCAN+rVV10 supercell at one k-point, searched from several starting structures in PBEsol, corrected for its size, and set against HSE06's band edges, with the energies of the states that are stable or nearly so from a larger supercell of 128 atoms at four k-points", "program": "VASP 6.6.1 for the supercells and the alignment of the band edges, and our DFT code for the host's permittivities, gap in HSE06 and competing phases, with our own scripts for the search, the relaxations and the size correction", "known_error": "As it's run here, against 16 measured levels of s and p elements on a site (12 in Si or Ge), this method was 0.09 eV off on average, or 7% of the gap (34% at worst), where guessing mid-gap is 31% off. That passed our mark. It gave no value for 2 more. For impurities of all sorts it missed our pass mark in Ge, since it lacked over a fifth of the levels and it often mistook the change from one guest to another: 29 levels were 24% of the gap off on average, and mostly too high. The tests of the method as it's run here weren't blind: the calculation, and our rules for which values count, were refined after results on those cases had been seen, though nothing was fitted to them. Formation energies were checked only for 8 interstitial 3d metals in Si, and were 0.43 eV (16%) from measured ones on average, and mostly too low.", "formation_energies": "They are VASP's, all shifted by under 0.01 eV, which is our DFT code's difference from it on single points at a charge of 0, each with its own elements. That is because VASP's PAW files here are lighter."}, "values": {"host_band_gap_in_HSE06_eV": 0.43, "stable_charges": [0], "transition_levels": [], "formation_energy_with_fermi_level_at_valence_band_top_eV": {"0": 0.09}, "formation_energy_with_fermi_level_in_mid_gap_eV": 0.09, "growth_for_these_energies": {"favours_the_defect": "most", "chemical_potentials_from_elements_at_0_K_eV": {"Al": -0.49, "In": 0.0}, "in_equilibrium_with": ["solid AlAs from the Materials Project"]}}, "bader_charges": {"method": "Bader's partition of r²SCAN+rVV10's density in our DFT code, on VASP's structures and spins, in units of e. They are usually much smaller than formal charges.", "by_the_cell's_charge": {"0": {"guest": 2.06, "atom_that_it_replaces": 0.84, "nearest_neighbours": [{"element": "As", "count": 4, "mean_charge": -1.14, "in_the_perfect_crystal": -0.84}]}}}, "second_code": {"method": "Our DFT code repeated the stable states in r²SCAN+rVV10 as single points on VASP's structures and spins, with its own PAW files and its own energies of the elements. It then searched each for a lower electronic state, with the spin free and the atoms held. The structures, the band edges, any change in a larger supercell and any hydrogen-like estimate are taken from the first calculation, so those aren't checked.", "formation_energy_from_the_elements_in_mid_gap": {"VASP_eV": -0.4, "dft_eV": -0.4, "difference_as_percent": 0.5}, "search_by_charge": {"0": "It found no state more than 0.05 eV lower."}}}, "HSE06": {"method": {"name": "HSE06 supercell at one k-point, with the atoms relaxed from where r²SCAN+rVV10 left them after a search in PBEsol, and corrected for its size, with r²SCAN+rVV10's changes of energy in a larger supercell of 128 atoms at four k-points", "program": "Our DFT code, after the semilocal runs in VASP 6.6.1, with our own scripts for the search, the relaxations and the size correction", "known_error": "As it's run here, against 18 measured levels of s and p elements on a site (13 in Si or Ge), this method was 0.08 eV off on average, or 9% of the gap (36% at worst), and mostly too high, where guessing mid-gap is 32% off. That passed our mark. For impurities of all sorts it missed our pass mark in Ge, since it lacked over a fifth of the levels and it often mistook the change from one guest to another: 30 levels were 24% of the gap off on average, and mostly too high. The tests of the method as it's run here weren't blind: the calculation, and our rules for which values count, were refined after results on those cases had been seen, though nothing was fitted to them."}, "values": {"host_band_gap_eV": 0.43, "stable_charges": [0], "transition_levels": []}}, "DD-RSH-CAM": {"method": {"name": "DD-RSH-CAM supercell at one k-point, with the atoms relaxed from where r²SCAN+rVV10 left them after a search in PBEsol, and corrected for its size, with r²SCAN+rVV10's changes of energy in a larger supercell of 128 atoms at four k-points", "program": "Our DFT code, after the semilocal runs in VASP 6.6.1, with our own scripts for the search, the relaxations and the size correction", "known_error": "As it's run here, against 16 measured levels of s and p elements on a site (13 in Si or Ge), this method was 0.10 eV off on average, or 10% of the gap (42% at worst), and mostly too high, where guessing mid-gap is 31% off. That passed our mark. It gave no value for 2 more. For impurities of all sorts it missed our pass mark in Ge, since it lacked over a fifth of the levels and it often mistook the change from one guest to another: 30 levels were 23% of the gap off on average, and mostly too high. The tests of the method as it's run here weren't blind: the calculation, and our rules for which values count, were refined after results on those cases had been seen, though nothing was fitted to them."}, "values": {"host_band_gap_eV": 0.53, "stable_charges": [0], "transition_levels": []}}}, "agreement": "The functionals r²SCAN+rVV10, HSE06 and DD-RSH-CAM agree that this defect stays neutral, with no donor or acceptor level. These results aren't independent: the hybrids start from r²SCAN+rVV10's structures and spins, or from each other's, and try no other charge, and r²SCAN+rVV10 takes HSE06's band edges.", "formation_energy_from_the_elements_in_mid_gap": {"about": "The guest comes from its element at 0 K, and any atom that it replaces returns to its own, so no compound limits their chemical potentials. The Fermi level is in the middle of HSE06's gap, and each method has its own lowest charge there. The elements have r²SCAN's structures and magnetic orders in each method, but for weak moments and moves worth under 0.05 eV, and any change that r²SCAN found in a larger supercell is added in each. Unless it's noted otherwise, the r²SCAN and rev-vdW-DF2 values are VASP's, shifted by our DFT code's difference from it on single points in r²SCAN. The HSE06 value comes from the same code and supercells as its levels, with no dispersion forces. The rev-vdW-DF2 value comes from single points in VASP on r²SCAN's structures and spins, at each charge within 0.5 eV of the lowest in r²SCAN. HSE06's and rev-vdW-DF2's formation energies haven't been checked against measurements.", "r²SCAN+rVV10": {"program": "VASP, shifted towards our DFT code", "charge": 0, "energy_eV": -0.4}, "HSE06": {"program": "our DFT code", "charge": 0, "energy_eV": -0.48, "by_charge_with_fermi_level_at_valence_band_top_eV": {"0": -0.48}}, "rev-vdW-DF2": {"program": "VASP, shifted towards our DFT code", "charge": 0, "energy_eV": -0.66}, "agreement": {"on_the_sign": "they agree", "spread_eV": 0.26, "spread_as_percent_of_the_mean_size": 51}}, "explaining_quantities": {"about": "These are for the first supercell, and the charges that came out stable, except those whose energy is only an estimate. Each functional relaxes from the last one's structure, and stops once it's predicted to gain under 8 meV more (16 in r²SCAN, after its first step), so distances may be a few hundredths of an Å off its own minimum, or still the last one's. One k-point can split bonds that should be equal, by as much as 6% for a soft centre in a narrow gap, and so a splitting of that size doesn't show a real distortion. A guest's move off its site may be false too. Orbitals are Kohn–Sham ones at the supercell's one k-point, which misses the band edges, and count from that functional's own valence-band top with no correction for the cell's charge, so they aren't transition levels. The nearest atoms needn't all be bonded.", "host_band_edges_on_r²SCAN+rVV10's_structure_with_the_mean_potentials_aligned": {"r²SCAN+rVV10": {"valence_band_top_eV": 0.0, "conduction_band_bottom_eV": 0.13}, "HSE06": {"valence_band_top_eV": -0.16, "conduction_band_bottom_eV": 0.26}}, "host_static_permittivity_in_HSE06_principal_values": [14.7, 14.7, 14.7], "r²SCAN+rVV10": {"moments_and_shares": "within VASP's atomic spheres", "nearest_atoms_of_the_replaced_atom_Å": {"As": [2.63, 2.63, 2.64, 2.64]}, "by_charge": {"0": {"no_atom_moved_in_this_functional": true, "nearest_atoms_Å": {"As": [2.49, 2.49, 2.49, 2.49]}, "guest_off_its_site_Å": 0.03, "largest_move_of_a_host_atom_Å": 0.17, "the_cell's_moment_μB": 0, "highest_filled_orbital": {"eV": -0.11, "percent_on_the_guest": 0}, "lowest_empty_orbital": {"eV": 1.53, "percent_on_the_guest": 1}}}}, "HSE06": {"moments_and_shares": "Hirshfeld's and Voronoi's, in our DFT code", "nearest_atoms_of_the_replaced_atom_Å": {"As": [2.63, 2.63, 2.64, 2.64]}, "by_charge": {"0": {"no_atom_moved_in_this_functional": true, "nearest_atoms_Å": {"As": [2.49, 2.49, 2.49, 2.49]}, "guest_off_its_site_Å": 0.03, "largest_move_of_a_host_atom_Å": 0.17, "the_cell's_moment_μB": 0, "highest_filled_orbital": {"eV": -0.17, "percent_on_the_guest": 1}, "lowest_empty_orbital": {"eV": 1.93, "percent_on_the_guest": 2}}}}, "DD-RSH-CAM": {"moments_and_shares": "Hirshfeld's and Voronoi's, in our DFT code", "nearest_atoms_of_the_replaced_atom_Å": {"As": [2.63, 2.63, 2.64, 2.64]}, "by_charge": {"0": {"no_atom_moved_in_this_functional": true, "nearest_atoms_Å": {"As": [2.49, 2.49, 2.49, 2.49]}, "guest_off_its_site_Å": 0.03, "largest_move_of_a_host_atom_Å": 0.17, "the_cell's_moment_μB": 0, "highest_filled_orbital": {"eV": -0.16, "percent_on_the_guest": 1}, "lowest_empty_orbital": {"eV": 2.01, "percent_on_the_guest": 2}}}}}, "structure": {"host": {"relaxed_in": "r²SCAN+rVV10", "relaxed_by": "our DFT code", "cell": {"a": 6.082}, "sites": [["In", "4a", 0, 0, 0], ["As", "4c", 0.25, 0.25, 0.25]], "starting_structure": "a measured one from the Crystallography Open Database"}, "defect_in_r²SCAN+rVV10": {"supercell_vectors_Å": [[9.123, 0.0, -9.123], [0.0, 9.123, -9.123], [9.123, 9.123, 0.0]], "the_16_nearest_atoms_from_the_guest_by_charge_Å": {"0": [["As", 1.42, 1.46, 1.42], ["As", -1.43, 1.46, -1.43], ["As", -1.45, -1.42, 1.45], ["As", 1.45, -1.42, -1.45], ["In", -3.02, -2.99, 0.01], ["In", 3.03, -2.99, 0.01], ["In", 0.02, -3.0, -3.02], ["In", 0.0, -2.99, 3.03], ["In", -3.01, 0.04, -3.01], ["In", 3.02, 0.05, 3.02], ["In", -3.02, 0.03, 3.02], ["In", 3.03, 0.04, -3.02], ["In", 0.01, 3.04, -3.01], ["In", -3.01, 3.05, 0.0], ["In", 3.01, 3.05, 0.01], ["In", 0.0, 3.05, 3.02]]}}}, "notes": {"on all the methods": ["Charges from +2 to −2 were calculated, in a supercell of 54 atoms whose images lie 12.9 Å apart. There, at one mean-value k-point, away from Γ, VASP relaxed 18 defect structures with PBEsol, and then, with r²SCAN+rVV10, the best at each charge that the defect held. A relaxation stops, often at its first step in the second functional, once it is predicted to gain under 4 meV more in the first or 8 meV in the second (16 after its first step), and that gain is counted. One that runs out of steps may have up to 50 meV left. The size correction (after Kumagai and Oba) uses a static permittivity of 14.7, from our DFT code's perturbation theory with HSE06. Of the structures in PBEsol, 4 began from random distortions, at a charge of 0. Where PBEsol left other forms near the best there, the lowest few were relaxed in r²SCAN+rVV10 too. That stage found no clearly lower state that is counted.", "At a charge of 0, it has 4 As at 2.49 Å, where In had 4 As at 2.63 Å.", "An electron that might trap itself beside it wasn't sought.", "Only the nearest neighbours are listed, so longer bonds may be left out.", "Every value leaves out spin–orbit coupling, which in r²SCAN+rVV10 narrows the host's gap by 0.11 eV (80%).", "The host was relaxed with its symmetry kept. On a coarser k-mesh that both codes took, VASP's gap with the supercell's PAW files differs from our DFT code's in HSE06 by −0.006 eV (−1.5%), and in DD-RSH-CAM by −0.042 eV (−7.8%). The conduction-band bottom is set by our DFT code's gap, so depths below it from VASP's cells would change by as much against VASP's own.", "DD-RSH-CAM's share of exact exchange comes from the electronic permittivity in HSE06, since r²SCAN nearly closes the gap, and wasn't made self-consistent. Fitted to the screening in the random-phase approximation on r²SCAN's bands, its inverse range is 1.17 Å⁻¹.", "Spin–orbit coupling closes the host's gap in r²SCAN, or nearly does, and may invert its bands, so that gap's change may understate how far the edges move.", "The search can still miss a lower structure. In 91 settled defects of a random sample, twelve further random starting structures at each charge that they held lowered the least energy at some Fermi level by over 0.1 eV in 11, in r²SCAN's first supercell. The median of those falls was 0.4 eV (17% of the gap), and the largest 1.9 eV. Counting unstable charges too, 27 of 424 states fell by over 0.1 eV. This record's values include no such further random structures.", "To scale any error here, 0.1 eV is 23% of this crystal's gap in HSE06. The tests and other runs of ours that the methods' notes cite mostly used earlier builds of the programs."], "on r²SCAN+rVV10": ["Aligned by the mean electrostatic potential, HSE06's valence-band top lies 0.16 eV below r²SCAN+rVV10's, and its conduction-band bottom 0.14 eV above r²SCAN+rVV10's, whose gap is 0.13 eV with the supercell's settings. Unless it is said below, a deep level stays put while those edges move, so its depth changes by that edge's shift.", "With r²SCAN+rVV10, VASP also relaxed the states that are stable or nearly so in a larger supercell, of 128 atoms whose images lie 17.2 Å apart, and corrected them likewise. That changed their energies by −0.02 eV at 0. In that cell they and the perfect crystal were last relaxed with four k-points in place of one, which by itself changed their energies by up to 0.01 eV. The results include those changes, while the structures are the first cell's. Any other charge takes the change of the nearest one that was repeated. Counting from the valence-band top, the first cell alone gave no level in the gap.", "The defect is neutral at every Fermi level, with no level in the gap.", "The chemical potentials rest on energies at 0 K in r²SCAN+rVV10, by our DFT code, of the elements, the host and any competing phases, each relaxed within its symmetry and searched for lower magnetic states in small cells. Those phases were picked from lists of known and predicted crystals by earlier calculations and learned potentials' estimates, so one may have been missed. Unmeasured cells that seem to be only the host with a little of the guest weren't counted.", "The formation energy depends only on the difference between the two chemical potentials, and other pairs may give the same."], "on HSE06": ["Our DFT code then relaxed the perfect cell and one of the defect's structures in HSE06, on the same lattice but without dispersion forces. The perfect cell's atoms hardly moved. The valence-band top is the perfect cell's highest level, moved by HSE06's step from its k-point to the true top, and the gap of 0.4 eV is HSE06's by our DFT code.", "At each structure's end our DFT code searched for a lower electronic state, with the net spin free. The atoms were held in that search, so it can miss a state that is lower only once they have moved. For the states that count it found none more than 0.03 eV lower.", "With r²SCAN+rVV10, VASP also relaxed the states that are stable or nearly so in a larger supercell, of 128 atoms whose images lie 17.2 Å apart, and corrected them likewise. That changed their energies by −0.02 eV at 0. In that cell they and the perfect crystal were last relaxed with four k-points in place of one, which by itself changed their energies by up to 0.01 eV. HSE06 wasn't run in that cell, and its energies at those charges are given the same changes. Any other charge takes the change of the nearest one that was repeated.", "The defect is neutral at every Fermi level, with no level found in the gap. No positive state was found to be stable in the gap. No negative state was found to be stable in the gap.", "Counting from the valence-band top, the study from r²SCAN+rVV10's energies, in the same gap, has no level in the gap.", "The defect's own relaxation in HSE06 gained 0.00 eV at 0."], "on DD-RSH-CAM": ["Our DFT code then relaxed the perfect cell and one of the defect's structures in DD-RSH-CAM, on the same lattice but without dispersion forces. The perfect cell's atoms hardly moved. The valence-band top is the perfect cell's highest level, moved by DD-RSH-CAM's step from its k-point to the true top, and the gap of 0.5 eV is DD-RSH-CAM's by our DFT code. DD-RSH-CAM's share of exact exchange falls from 100% at short range to 8% at long range, which is the inverse of the crystal's electronic permittivity, and is half way between at 0.4 Å.", "At each structure's end our DFT code searched for a lower electronic state, with the net spin free. The atoms were held in that search, so it can miss a state that is lower only once they have moved. For the states that count it found none more than 0.03 eV lower.", "With r²SCAN+rVV10, VASP also relaxed the states that are stable or nearly so in a larger supercell, of 128 atoms whose images lie 17.2 Å apart, and corrected them likewise. That changed their energies by −0.02 eV at 0. In that cell they and the perfect crystal were last relaxed with four k-points in place of one, which by itself changed their energies by up to 0.01 eV. DD-RSH-CAM wasn't run in that cell, and its energies at those charges are given the same changes. Any other charge takes the change of the nearest one that was repeated.", "The defect is neutral at every Fermi level, with no level found in the gap. No positive state was found to be stable in the gap. No negative state was found to be stable in the gap.", "Counting from the valence-band top, the study from r²SCAN+rVV10's energies, in HSE06's gap of 0.4 eV, has no level in the gap.", "The defect's own relaxation in DD-RSH-CAM gained 0.00 eV at 0."]}, "run_times": ["HSE06 single point, with a search for lower states, in our DFT code (54 atoms): 202 s on 8 vCPUs (AMD EPYC).", "HSE06 relaxation, with a search for lower states, in our DFT code (54 atoms): 110 s on 8 vCPUs (AMD EPYC).", "HSE06 band edges of the host in our DFT code (2 atoms): 5 s on 16 vCPUs (AMD EPYC).", "HSE06 relaxation, with a search for lower states, in our DFT code (54 atoms): 14 s on one H200.", "DD-RSH-CAM single point, with a search for lower states, in our DFT code (54 atoms): 654 s on 8 vCPUs (Intel Xeon).", "DD-RSH-CAM relaxation, with a search for lower states, in our DFT code (54 atoms): 127 s on 8 vCPUs (AMD EPYC).", "DD-RSH-CAM band edges of the host in our DFT code (2 atoms): 8 s on 16 vCPUs (AMD EPYC).", "DD-RSH-CAM relaxation, with a search for lower states, in our DFT code (54 atoms): 26 s on one H200.", "HSE06 single point of a reference in our DFT code, 2 runs (1 atoms): 11 to 15 s each on 8 vCPUs (AMD EPYC).", "r²SCAN+rVV10 single point, with a search for lower states, in our DFT code, 2 runs (54 atoms): 46 to 123 s each on 8 vCPUs (AMD EPYC, Intel Xeon).", "r²SCAN+rVV10 single point of a reference in our DFT code, 2 runs (1 atoms): 3 to 4 s each on 8 vCPUs (AMD EPYC)."]}